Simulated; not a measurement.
{"formula": "Cs2SnBr6", "space_group": "Fm-3m", "property": "a U for most anions' p and metals' d shells, and the gap", "method": {"name": "ACBN0, starting from the crystal as relaxed in r²SCAN+rVV10", "program": "Octopus 16.4; Quantum ESPRESSO 7.5", "run_in": "PBEsol+U by ACBN0", "as_run": ["Octopus calculated a U, less its J, for each shell below, from its own orbitals and occupations by ACBN0, self-consistently in PBEsol, without spin or spin–orbit coupling and with no atom moved."], "by_quantity": ["band gap: PBEsol with ACBN0's U's"], "in_general": "ACBN0 gives most anions' p shells and most metals' filled or filling d shells a U, from their Hartree–Fock energy, self-consistently in PBEsol without spin–orbit coupling. Its orbitals aren't orthogonalised, which can change gaps by 1 eV. A magnet starts from its ground state's order, and its orbitals' states aren't searched. On 67 crystals, four magnetic, our tests missed measured gaps by 0.5 eV on average, and by up to 2.4. Octopus calculates the U's and the bands, and Quantum ESPRESSO checks the gap with the same U's. Our own scripts read the gaps from them."}, "notes": ["Octopus calculated a U, less its J, for each shell below, from its own orbitals and occupations by ACBN0, self-consistently in PBEsol, without spin or spin–orbit coupling and with no atom moved.", "Hubbard U: Sn 4d 17.14 and Br 4p 4.98 eV. No other shell gets one. A state counts towards a U by its share on that shell, so the U is smaller, often by half, where the shell's band mixes with another.", "The band edges were sought on the k-mesh, and at the ground state's own edges and nearest valleys."], "values": {"band_gap_by_ACBN0_in_eV": 2.15, "mean_U_of_the_most_electronegative_anion's_p_shell_by_ACBN0_in_eV": 5.0}, "structure": {"cell": {"a": 10.778}, "sites": [["Cs", "8c", 0.25, 0.25, 0.25], ["Sn", "4a", 0, 0, 0], ["Br", "24e", 0.2434, 0, 0]], "relaxed_in": "r²SCAN+rVV10", "starting_structure": "a calculated one from the Materials Project"}, "notes_on_the_results": {"notes": ["Band gap: those U's give 2.15 eV (Quantum ESPRESSO, which checks it, gives 2.18 eV). It is direct. In plain PBEsol, on the same structure, the gap is 1.21 eV."]}, "run_times": {"this_calculation": ["Octopus, PBEsol ACBN0 self-consistent DFT+U ground state with a second run without U (9 atoms, 2×2×2 k-mesh, 46×46×46 real-space grid): 9.3 min on 16 vCPUs (Intel Xeon)."]}}